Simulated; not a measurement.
{"formula": "MnFeAl2", "space_group": "P4/mmm", "property": "magnetic moments under pressure", "method": {"name": "r²SCAN, from cells of slightly less and more volume with the shape and atoms relaxed, at 0 K", "program": "dft", "known_error": "In our tests of r²SCAN on three strongly magnetic metals, the net moment's fall with pressure was within 12% of the measured one in two of them, but three times too small in YFe₂, and in 29 crystals whose d ln m/d ln V was 1 or more, another meta-GGA found no magnetic order in half, and typically differed by a factor of two in the rest."}, "notes": ["The remaining notes are on the crystal's structure and ground state.", "r²SCAN can give a metal moments that are too large, or that the real one lacks, and can choose the wrong order."], "structure": {"cell": {"a": 3.812, "c": 3.677}, "sites": [["Mn", "1a", 0, 0, 0], ["Fe", "1c", 0.5, 0.5, 0], ["Al", "2e", 0, 0.5, 0.5]], "relaxed_in": "r²SCAN", "starting_structure": "a calculated one from the Alexandria database"}, "values": {"log_moment_slope_with_log_volume": 0.87, "hydrostatic_bulk_modulus_GPa": 119}, "ground_state": {"method": "r²SCAN", "program": "dft", "energy_above_hull_meV_per_atom": 0, "magnetic_order": "antiferromagnetic"}, "notes_on_the_results": {"notes": ["With 2% less and more volume (steps of 0.02 in ln V), and the shape and atoms relaxed, in the same magnetic order, the pressure changes by +2.48 and −2.29 GPa, which is a bulk modulus of 119 GPa. Each 1% of volume changes a by 0.29% and c by 0.42%.", "The integral of the spin density's size, which is 1.58 μB per atom, changes by −1.77% when squeezed and by +1.71% when stretched, so d ln m/d ln V is 0.87."]}, "run_times": {"this_property": ["r²SCAN relaxation in a fixed cell, 7 runs (8 atoms, 810 k-points, spin-polarised, 1 step): 5 to 14 s each on 16 vCPUs, summing to 70 s."]}}